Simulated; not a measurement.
{"formula": "Ag3TcBr6Cl2", "space_group": "C2/m", "property": "magnetic ground state among collinear orders", "method": {"name": "r²SCAN+rVV10", "program": "dft", "known_error": "On oxides and halides that come out as metals without a U in our tests, it told rightly whether a magnet has a net moment or is an antiferromagnet in 25 of 44, and gave moments to 32 of 38 that have no magnetic order. Its competing phases and elements may have used any of our builds. Put on one zero, their energies agreed within 0.13 meV per atom in nine of ten, but about one magnetic run in fifty ended in another state."}, "notes": ["The moments are spins alone, and a site's is that within a sphere whose radius is about 0.4 of its atom's shortest bond. That holds only a third to three quarters of a 4d or 5d ion's spin.", "A label such as Ag2 counts that element's sites, in the structure's order.", "Without a U, r²SCAN+rVV10 can turn an insulating oxide or halide with moments into a metal.", "r²SCAN+rVV10 can give a metal moments that are too large, or that the real one lacks, and can choose the wrong order."], "caution": "Some of these results are doubtful; see the notes after them.", "structure": {"cell": {"a": 13.967, "b": 7.443, "c": 6.186, "beta": 102.06}, "sites": [["Ag", "2a", 0, 0, 0], ["Ag", "4f", 0.25, 0.25, 0.5], ["Tc", "2d", 0, 0.5, 0.5], ["Br", "4i", 0.3805, 0, 0.7503], ["Br", "8j", 0.0952, 0.2576, 0.7382], ["Cl", "4i", 0.164, 0, 0.2547]], "relaxed_in": "r²SCAN+rVV10", "starting_structure": "a calculated one from the Alexandria database"}, "values": {"magnetic_order": "antiferromagnetic", "kind_of_order_is_decided_in_this_method": true, "net_moment_μB_per_formula_unit": 0.0, "site_moments_μB": {"Ag2": [0.07, -0.07], "Tc": [2.04, -2.04], "Cl": [0.06, -0.06]}, "list_of_orders": [{"order": "the ground state's order (spins opposed in all of the Tc–Tc pairs at 6.19 Å, none at 7.44 Å and none at 7.91 Å)", "energy_meV_per_magnetic_atom": -5.5}, {"order": "parallel spins", "energy_meV_per_magnetic_atom": 0}, {"order": "spins opposed in half of the Tc–Tc pairs at 6.19 Å, half at 7.44 Å and 1/4 at 7.91 Å", "energy_meV_per_magnetic_atom": 12.1}, {"order": "spins opposed in all of the Tc–Tc pairs at 6.19 Å, all at 7.44 Å and half at 7.91 Å", "energy_meV_per_magnetic_atom": 13.4}]}, "ground_state": {"method": "r²SCAN+rVV10", "program": "dft", "energy_above_hull_meV_per_atom": 40}, "notes_on_the_results": {"notes": ["By their coarse meshes of k-points, the list's energies can be several meV off.", "Spins are opposed in all of the Tc–Tc pairs at 6.19 Å and in none at 7.44 Å. The spins form alternating (001) layers, 6.0 Å apart. With its spins parallel, the net moment is 2.09 μB per formula unit, which counts the spin outside the spheres too.", "This is the lowest state found from 14 collinear starts. The list's distances and energies, per Tc, are from rougher runs with fewer k-points, on the structure relaxed from parallel spins. With the full k-points, and relaxed only where that promised a gain, this state lies 4.2 meV per Tc below parallel spins. Relaxing this order promised next to no gain, so its structure is the one to which the parallel start relaxed. The list leaves out further states, from +15.2 up.", "The ground state's Fermi level lies about 0.3 eV below a gap of about 0.7 eV, with 2 holes between them for every 24 atoms."]}}